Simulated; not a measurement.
{"formula": "TmPt2", "space_group": "Fd-3m", "property": "relaxed structure and formation energy", "method": {"name": "r²SCAN", "program": "our DFT code", "known_error": "On compounds of trivalent lanthanides with 4f in the core in our tests, it missed measured volumes by 1.5% and five formation enthalpies by 0.1 eV per atom on average. Its competing phases and elements may have used one too. Put on one zero, their energies agreed within 0.13 meV per atom in nine of ten, but about one magnetic run in fifty ended in another state."}, "notes": ["A learned potential took the relaxation's first steps, and DFT finished it. No distortion of lower symmetry was looked for, except any that an order of spins or orbitals brings, so the crystal may be unstable against one.", "The values with spin–orbit coupling rest on a further run, with no atom moved. All the others leave it out. In our tests on six compounds, our DFT code and VASP differed by 0.01 eV per atom on average in the coupling's effect on the formation energy. The coupling's change in the states at the Fermi level is from a coarse mesh of k-points, which in our tests left it up to 0.06 per eV per atom off.", "The hull is built from a list of measured and predicted phases of these elements, in the same method. Most of those were relaxed by a learned potential and then loosely by DFT, which in a few left the potential's cell as it was.", "The states at the Fermi level are averaged over about 0.1 eV.", "The formation energy is relative to hcp Tm (taken without spin, though weak 5d moments would lower it by about 25 meV per atom) and fcc Pt.", "Our list of phases has no other structure of this formula, so none was compared.", "Tm is calculated as trivalent, with its 4f electrons held in the core, so their moment and levels are left out. Its PAW file is pslibrary's, regenerated with an added f projector that was set by agreement with VASP.", "Holding 4f in the core leaves false steps in formation energy from one lanthanide to the next. The energy above the hull mostly cancels these steps. A frozen 4f shell overstates the lanthanides' contraction. In our r²SCAN tests against measured cells, insulators' volumes were typically 2% too large with Pr or Nd and 1 to 2% too small with Dy to Tm, against 0.5% too large with Y, La or Lu.", "Its values with spin–orbit coupling are our DFT code's without it, plus the changes that VASP finds in r²SCAN, since our DFT code can't add it with our PAW files that hold 4f electrons in the core."], "values": {"formation_energy_eV_per_atom": -1.208, "energy_above_hull_meV_per_atom": 76, "band_gap_eV": 0.0, "states_at_fermi_level_per_eV_per_atom": 0.56, "unenhanced_sommerfeld_coefficient_mJ_per_K2_per_mol_of_atoms": 1.32, "density_g_per_cm3": 17.02, "volume_Å3_per_atom": 18.18, "magnetic_order_without_4f_moments": "none", "formation_energy_with_spin_orbit_eV_per_atom": -1.18, "band_gap_with_spin_orbit_eV": 0.0, "states_at_fermi_level_with_spin_orbit_per_eV_per_atom": 0.53, "dimensions_of_bonding": 3, "is_polar": false, "nearest_neighbours_Å": {"Pt–Pt": 2.68, "Tm–Pt": 3.14}, "neighbours": {"Tm": "12 Pt at 3.14 Å and 4 Tm at 3.28 Å", "Pt": "6 Pt at 2.68 Å and 6 Tm at 3.14 Å [icosahedron]"}, "lowest_mixture_of_other_formulas": [{"formula": "Tm3Pt5", "space_group": "Cmcm", "share_of_atoms": 0.667, "formation_energy_eV_per_atom": -1.338, "structure_is_from": "Alexandria"}, {"formula": "TmPt3", "space_group": "Pm-3m", "share_of_atoms": 0.333, "formation_energy_eV_per_atom": -1.175, "structure_is_from": "the Materials Project"}], "energy_above_that_mixture_meV_per_atom": 76}, "measured": ["Measured at an unlisted temperature: a = 7.556 Å (Moriarty et al., Acta Crystallographica 21, 840, 1966; COD 2310232). The relaxed volume is 1.2% larger.", "Measured: volume 17.97 Å³/atom (diffraction)."], "structure": {"origin_choice": 2, "cell": {"a": 7.585}, "sites": [["Tm", "8a", 0.125, 0.125, 0.125], ["Pt", "16d", 0.5, 0.5, 0.5]], "relaxed_in": "r²SCAN", "before_relaxation": {"source": "a measured one from the Crystallography Open Database", "space_group": "Fd-3m", "origin_choice": 2, "cell": {"a": 7.556}, "sites": [["Tm", "8a", 0.125, 0.125, 0.125], ["Pt", "16d", 0.5, 0.5, 0.5]]}}, "notes_on_the_results": {"notes": ["The relaxed crystal is itself among the listed phases, one from the Materials Project, and the Materials Project or the COD lists a sample in its space group.", "No lower state came from starting with parallel or opposed spins."]}, "run_times": {"relaxation_and_ground_state": ["Our DFT code, r²SCAN single point, 11 runs: from 7 s (6 atoms, 7×7×7 k-mesh, light settings) to 34 s (12 atoms, 256 k-points, spin-polarised, light settings) on 4 vCPUs (Intel Xeon), summing to 2.6 min.", "Our DFT code, r²SCAN single point (12 atoms, 216 k-points, spin-polarised, light settings): 13 s on 16 vCPUs (Intel Xeon).", "Our DFT code, r²SCAN relaxation (6 atoms, 7×7×7 k-mesh, 5 steps): 11 s on 4 vCPUs (Intel Xeon).", "Our DFT code, r²SCAN single point with band energies (6 atoms, 432 k-points, bands at 72 k-points): 16 s on 4 vCPUs (Intel Xeon)."]}}